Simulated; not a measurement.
{"material": "amorphous SiO₂/largely crystalline HfO₂ with an oxide layer of 50% Pb and 50% Sr", "family": "dipole layers between amorphous silica and largely crystalline hafnia", "design": {"dopant": "Sr", "codopant": "Pb", "share": 50}, "added_cations_1e14_per_cm2": {"Pb": 3.63, "Sr": 3.63}, "method": "Learned potentials made this structure. NEP89 quenched the two films, and PET-MAD relaxed them, and then, with every mass set to 25 u, melted the middle of the stack at 5000 K, held it at 3200 K for 4.5 ps, cooled it to 1400 K in 9 ps and then to 100 K, and relaxed it. r²SCAN at 500 eV (PAW, Γ point, dipole correction) then relaxed it for up to 12 steps, towards 0.12 eV/Å. Atoms tagged 0 stayed where the potentials put them, and those tagged 2 moved as one body. The undoped stacks' and crystalline oxides' values were calculated beforehand in the DFT code, with the same PAW files. A threshold shift is the vacuum step of a blank, which is the same stack with a layer of HfO₂, less this stack's.", "check_against_measurements": "This method missed its check: for six elements, differences between mean shifts were 0.32 V off, where 0.25 was allowed and predicting no change gives 0.44. That supports a large change's direction, and not its size. The other quantities are unchecked. No measured shift was compared for Pb. Measured with Sr alone, in other stacks: the most negative of five caps of unknown dose (Kirsch et al., Applied Physics Letters, 2008), whose shifts were 0.25 to 0.6 V in size (Sivasubramani et al., VLSI Symposium 2007).", "limits": "There is no silicon channel, gate metal or fixed charge, and the layer was put at the interface by hand. The potentials have no explicit long-range electrostatics. PET-MAD's energies favour large dipoles more than r²SCAN's do, so it probably exaggerates differences between layers. The slab's free faces can set its gap. The melt's height is fixed by an assumed volume for each oxide, which the added thickness mostly repeats.", "note": "This is one small glass. Its step scatters from glass to glass by 0.6 to 1.2 V, depending on the layer, so only the mean of many is a prediction. A state's shares are as the DFT code divides it among the atoms, and another division would give other shares.", "zero_of_the_shifts": "The blank only adds HfO₂ to HfO₂, which should shift nothing, yet its vacuum step lies 0.26 ± 0.05 V from that of the stack with no layer, for an unknown cause. So the zero of these shifts is unsure by about that much, and those from the blank were mostly more negative than the measured ones.", "threshold_shift_of_all_cells_V": {"mean": -1.064, "standard_error": 0.081, "cells": 126, "mean_from_the_stack_with_no_layer": -0.791}, "r2SCAN": {"vacuum_step_hafnia_less_silica_eV": 0.86, "slab_gap_eV": 3.389, "highest_filled_state_shares": {"Si": 0.0, "O": 0.79, "Hf": 0.04, "Sr": 0.0, "Pb": 0.17}, "lowest_empty_state_shares": {"Si": 0.03, "O": 0.47, "Hf": 0.03, "Sr": 0.04, "Pb": 0.43}, "threshold_shift_V": -2.773, "largest_force_left_eV_per_angstrom": 0.243, "dopants": {"Pb": {"effective_coordination_number": 4.34, "oxygen_bond_angstrom": 2.402, "share_of_its_oxygens_on_Si": 0.47, "share_of_its_oxygens_on_Hf": 0.47}, "Sr": {"effective_coordination_number": 5.09, "oxygen_bond_angstrom": 2.531, "share_of_its_oxygens_on_Si": 0.63, "share_of_its_oxygens_on_Hf": 0.42}}, "Si_O_Si_bridges": 42, "oxygens_on_one_Si": 12, "O_O_bonds": 0}, "structure_from_the_learned_potentials": {"cell_angstrom": [10.5, 10.5, 29.0], "elements": "Si Si O O O O Si Si O Si Si Si O O Si O O O O O Si Si Si O Si Si O O Si Si O Si O O O O O Si Si O O O O O O O O O O O Si O Si O O O Si O O O Si O O O O O O O O Si Si O O O O O O O O Hf Hf O Hf Hf O O Hf O O Hf Hf O O O Hf O O O O O O O Hf O O Hf Hf Hf Hf O O Hf Hf O O O Hf Hf O O O O O O Hf O O Hf Hf O O O O Hf O O Hf O O O Hf O Hf O Sr O Pb Pb O O O Pb Pb Sr Sr O Sr O O O", "tags": "0101000101110111110101010110000011101111000110111011010110100001100110101222221122222221122112121212111111122221122122211121221212122111112211111111111111111111", "positions_angstrom": [[0.085, 1.847, 6.095], [1.017, 8.126, 9.159], [5.733, 1.923, 8.757], [1.662, 2.291, 11.169], [9.48, 2.924, 5.463], [9.494, 8.159, 6.034], [8.336, 3.964, 6.09], [0.348, 7.936, 16.479], [6.788, 7.422, 5.805], [2.801, 3.373, 11.072], [6.789, 1.147, 9.665], [2.753, 8.96, 14.595], [6.843, 3.628, 5.516], [10.409, 9.615, 12.614], [6.026, 8.658, 10.393], [3.611, 3.268, 12.576], [0.443, 7.091, 12.687], [1.7, 8.06, 15.525], [8.656, 5.58, 5.986], [1.847, 5.06, 13.78], [0.212, 9.227, 6.386], [9.29, 4.396, 10.932], [4.4, 2.756, 8.362], [8.152, 3.606, 11.77], [8.275, 7.118, 6.466], [8.57, 7.055, 9.597], [1.388, 8.761, 10.614], [4.267, 8.167, 5.023], [3.259, 9.254, 5.773], [3.869, 7.798, 8.142], [1.657, 8.867, 5.662], [5.261, 3.991, 5.777], [6.177, 10.158, 14.003], [8.404, 5.592, 10.291], [2.391, 8.778, 13.011], [4.216, 2.88, 5.152], [5.45, 8.7, 11.928], [5.672, 8.67, 13.605], [3.256, 4.882, 12.924], [3.705, 3.219, 9.727], [1.594, 2.156, 5.545], [10.28, 0.24, 5.898], [2.362, 7.375, 8.57], [4.89, 7.985, 9.426], [10.055, 6.474, 16.474], [8.092, 7.309, 8.087], [8.319, 1.542, 9.177], [6.423, 2.636, 13.504], [6.602, 1.589, 11.206], [3.715, 9.208, 7.344], [7.522, 2.2, 12.421], [7.488, 7.889, 10.491], [5.203, 6.975, 5.702], [2.74, 5.029, 11.337], [8.313, 3.641, 7.671], [6.771, 7.585, 14.034], [1.012, 8.53, 12.222], [0.012, 2.103, 7.696], [10.186, 7.256, 9.558], [4.516, 6.73, 7.142], [3.172, 1.799, 5.822], [5.078, 5.465, 5.077], [3.427, 1.845, 7.433], [0.05, 4.77, 11.799], [9.963, 3.52, 9.773], [3.462, 0.288, 5.266], [4.916, 3.97, 7.389], [4.308, 8.339, 14.544], [6.45, 10.067, 9.689], [9.313, 2.744, 8.564], [0.405, 5.546, 13.175], [0.502, 9.185, 8.004], [8.325, 4.579, 18.085], [4.401, 4.372, 22.164], [1.924, 2.617, 23.922], [4.733, 6.122, 23.976], [9.983, 2.614, 23.976], [1.924, 6.119, 23.922], [8.302, 9.673, 20.283], [9.085, 4.67, 16.021], [3.29, 9.619, 22.449], [7.173, 9.62, 23.92], [5.878, 7.868, 23.55], [0.626, 4.364, 23.551], [4.4, 0.87, 22.165], [1.873, 7.869, 21.963], [0.626, 7.865, 23.55], [9.873, 9.211, 16.288], [0.539, 2.586, 20.025], [0.629, 0.865, 23.552], [8.541, 9.618, 22.448], [3.047, 2.647, 20.315], [5.806, 6.098, 20.287], [9.653, 0.866, 22.164], [6.953, 4.374, 19.801], [7.123, 7.865, 21.963], [0.357, 0.904, 18.145], [1.924, 9.617, 23.922], [8.332, 6.046, 20.277], [7.175, 6.12, 23.923], [5.585, 4.445, 18.225], [0.268, 4.421, 18.33], [9.656, 2.591, 18.508], [3.128, 7.555, 18.332], [3.032, 6.106, 20.415], [9.663, 6.188, 18.728], [1.652, 4.36, 19.865], [3.289, 6.121, 22.449], [5.876, 0.868, 23.551], [4.732, 9.618, 23.976], [7.171, 2.617, 23.921], [1.846, 7.947, 19.839], [9.564, 9.714, 18.585], [9.984, 6.116, 23.974], [1.873, 4.368, 21.966], [5.85, 9.588, 19.714], [8.54, 2.615, 22.45], [8.54, 6.116, 22.448], [4.73, 2.621, 23.977], [5.711, 1.212, 18.107], [4.246, 2.748, 16.343], [5.763, 7.348, 18.058], [9.651, 4.364, 22.165], [8.321, 2.712, 20.153], [3.29, 2.62, 22.448], [7.123, 0.867, 21.964], [5.779, 2.683, 20.1], [5.875, 4.369, 23.552], [1.723, 0.86, 19.82], [7.12, 4.37, 21.966], [4.508, 5.582, 13.566], [1.873, 0.87, 21.964], [9.651, 7.867, 22.162], [6.914, 7.861, 19.763], [9.773, 2.871, 16.369], [0.506, 9.622, 19.987], [6.888, 0.892, 19.767], [0.585, 6.235, 20.091], [4.402, 7.87, 22.162], [9.983, 9.616, 23.975], [4.324, 2.698, 18.573], [8.48, 7.904, 18.436], [4.358, 6.037, 18.895], [3.014, 9.636, 20.272], [6.887, 5.314, 13.098], [7.229, 4.725, 15.428], [4.419, 9.612, 17.94], [4.494, 1.128, 13.264], [0.57, 7.972, 18.109], [3.047, 4.431, 18.405], [9.671, 5.203, 14.13], [10.412, 0.845, 11.11], [6.375, 2.384, 16.067], [5.437, 6.288, 15.847], [8.626, 9.751, 14.274], [8.345, 0.865, 18.3], [1.87, 1.858, 16.247], [2.966, 1.135, 18.26], [8.76, 1.273, 12.799], [2.8, 0.003, 14.992]]}, "structure_after_r2SCAN": {"cell_angstrom": [10.5, 10.5, 29.0], "elements": "Si Si O O O O Si Si O Si Si Si O O Si O O O O O Si Si Si O Si Si O O Si Si O Si O O O O O Si Si O O O O O O O O O O O Si O Si O O O Si O O O Si O O O O O O O O Si Si O O O O O O O O Hf Hf O Hf Hf O O Hf O O Hf Hf O O O Hf O O O O O O O Hf O O Hf Hf Hf Hf O O Hf Hf O O O Hf Hf O O O O O O Hf O O Hf Hf O O O O Hf O O Hf O O O Hf O Hf O Sr O Pb Pb O O O Pb Pb Sr Sr O Sr O O O", "tags": "0101000101110111110101010110000011101111000110111011010110100001100110101222221122222221122112121212111111122221122122211121221212122111112211111111111111111111", "positions_angstrom": [[0.085, 1.847, 6.095], [1.079, 8.219, 9.186], [5.733, 1.923, 8.757], [1.698, 2.627, 11.38], [9.48, 2.924, 5.463], [9.494, 8.159, 6.034], [8.336, 3.964, 6.09], [0.728, 8.594, 16.356], [6.788, 7.422, 5.805], [2.936, 3.554, 11.09], [6.821, 1.263, 9.73], [3.03, 9.436, 14.509], [6.843, 3.628, 5.516], [10.616, 9.788, 12.529], [6.048, 8.759, 10.373], [3.91, 3.511, 12.471], [1.043, 7.346, 12.556], [1.992, 8.458, 15.329], [8.656, 5.58, 5.986], [2.141, 5.221, 13.646], [0.212, 9.227, 6.386], [9.529, 4.56, 10.848], [4.4, 2.756, 8.362], [8.512, 3.758, 11.78], [8.275, 7.118, 6.466], [8.611, 7.157, 9.599], [1.613, 8.996, 10.505], [4.267, 8.167, 5.023], [3.259, 9.254, 5.773], [3.869, 7.798, 8.142], [1.657, 8.867, 5.662], [5.261, 3.991, 5.777], [6.475, 10.483, 13.805], [8.514, 5.678, 10.245], [2.686, 9.385, 12.901], [4.216, 2.88, 5.152], [5.507, 8.85, 11.888], [5.889, 9.019, 13.503], [3.562, 5.132, 12.787], [3.672, 3.233, 9.685], [1.594, 2.156, 5.545], [10.28, 0.24, 5.898], [2.362, 7.375, 8.57], [4.921, 8.069, 9.392], [10.347, 7.199, 16.335], [8.092, 7.309, 8.087], [8.354, 1.569, 9.19], [6.856, 3.042, 13.532], [6.736, 1.885, 11.206], [3.715, 9.208, 7.344], [7.759, 2.407, 12.385], [7.496, 7.954, 10.47], [5.203, 6.975, 5.702], [2.981, 5.23, 11.217], [8.313, 3.641, 7.671], [6.985, 7.914, 13.943], [1.361, 8.858, 12.145], [0.012, 2.103, 7.696], [10.211, 7.454, 9.66], [4.516, 6.73, 7.142], [3.172, 1.799, 5.822], [5.078, 5.465, 5.077], [3.427, 1.845, 7.433], [0.285, 5.126, 11.608], [10.061, 3.621, 9.66], [3.462, 0.288, 5.266], [4.916, 3.97, 7.389], [4.551, 8.76, 14.484], [6.507, 10.185, 9.75], [9.313, 2.744, 8.564], [0.756, 5.83, 13.003], [0.502, 9.185, 8.004], [8.858, 5.303, 17.994], [5.012, 5.182, 22.021], [2.535, 3.427, 23.779], [5.344, 6.932, 23.833], [10.594, 3.425, 23.834], [2.536, 6.93, 23.78], [8.884, 10.484, 20.146], [9.494, 5.349, 15.942], [3.901, 10.429, 22.306], [7.784, 10.431, 23.778], [6.489, 8.678, 23.408], [1.238, 5.174, 23.409], [5.012, 1.68, 22.022], [2.484, 8.68, 21.82], [1.237, 8.676, 23.408], [10.34, 9.933, 16.173], [1.137, 3.38, 19.905], [1.24, 1.675, 23.409], [9.152, 10.428, 22.306], [3.651, 3.456, 20.163], [6.368, 6.878, 20.149], [10.264, 1.677, 22.021], [7.502, 5.148, 19.689], [7.734, 8.676, 21.821], [0.894, 1.68, 18.046], [2.535, 10.427, 23.779], [8.893, 6.831, 20.143], [7.786, 6.931, 23.78], [6.128, 5.202, 18.065], [0.825, 5.209, 18.218], [10.214, 3.383, 18.446], [3.679, 8.345, 18.18], [3.611, 6.897, 20.261], [10.211, 6.947, 18.623], [2.238, 5.163, 19.722], [3.901, 6.932, 22.306], [6.487, 1.678, 23.408], [5.343, 10.428, 23.833], [7.782, 3.427, 23.778], [2.4, 8.726, 19.698], [10.105, 10.498, 18.451], [10.595, 6.926, 23.831], [2.484, 5.179, 21.823], [6.423, 10.366, 19.582], [9.151, 3.425, 22.307], [9.152, 6.926, 22.306], [5.341, 3.432, 23.834], [6.257, 2.004, 18.014], [4.899, 3.236, 15.93], [6.318, 8.113, 17.9], [10.262, 5.174, 22.022], [8.892, 3.506, 20.054], [3.902, 3.431, 22.306], [7.734, 1.678, 21.822], [6.335, 3.478, 19.99], [6.486, 5.18, 23.41], [2.306, 1.636, 19.682], [7.732, 5.18, 21.823], [4.799, 5.885, 13.396], [2.484, 1.681, 21.821], [10.263, 8.677, 22.019], [7.478, 8.637, 19.636], [10.291, 3.61, 16.296], [1.089, 10.377, 19.804], [7.456, 1.666, 19.666], [1.153, 7.021, 19.972], [5.013, 8.68, 22.02], [10.594, 10.426, 23.833], [4.887, 3.475, 18.469], [9.029, 8.688, 18.333], [4.933, 6.832, 18.757], [3.597, 10.438, 20.095], [7.231, 5.62, 12.993], [7.628, 5.25, 15.362], [4.98, 10.336, 17.798], [4.829, 1.818, 13.975], [1.078, 8.637, 17.952], [3.616, 5.222, 18.212], [10.003, 5.681, 13.979], [10.603, 1.053, 11.094], [7.13, 2.937, 16.02], [5.679, 6.633, 15.728], [8.841, 9.928, 14.208], [8.89, 1.661, 18.189], [2.184, 2.464, 16.129], [3.496, 1.974, 18.09], [8.942, 1.384, 12.695], [2.987, 0.408, 15.104]]}, "run_times": ["melt and quench of 2 cells with the learned potential PET-MAD, 64 runs (160 atoms): 3,573 to 6,079 s each on 4 vCPUs (AMD EPYC, Intel Xeon).", "r²SCAN relaxation, 128 runs (160 atoms): 104 to 586 s each on 16 vCPUs (AMD EPYC, Intel Xeon).", "HSE06 single point, 4 runs (160 atoms): 405 to 635 s each on 16 vCPUs (AMD EPYC)."]}